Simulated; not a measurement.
{"formula": "Sr2MgPd3Sn4", "space_group": "P-4m2", "property": "orbital make-up of the electronic states", "method": {"name": "r²SCAN, with Löwdin's projections of the states", "program": "our DFT code", "known_error": "In our tests on 61 crystals, our DFT code and VASP agreed within 0.05 eV on a centre and 1 point on a share nine times in ten, but another choice of orbitals often changes a share by 10 to 60% of itself, and typically moves a centre by 0.1 eV, or by 0.3 for an early metal's d and 0.7 for a metal's p."}, "notes": ["Our DFT code projects the states on free atoms' orbitals, made orthogonal by Löwdin's method, and our own script averages over energy, so counts and shares are approximate.", "A shell's centre is the mean energy of the middle 80% of its filled states, over all its element's atoms, and its marks are the means around their 10% and 90% points. Its count includes its share of the bonds, so a formally empty shell has one too.", "Energies are from the Fermi level, and states are counted down to −12 eV, or −17 for Sn 5s and Sn 5p. A shell may have gaps between its marks, so its centre is a mean and needn't be a level. Weight in a distant band can pull a mark far out, and the centre too.", "Densities of states are of both spins, and are converged to about 5%, except beside narrow peaks and in dips. Those at the Fermi level are averaged over about 0.1 eV, so beside a steep edge they take in its tail.", "The rest of the states lies in shells that aren't named, such as most elements' outer s, or in no orbital, as between the atoms. Most metals' empty p shells aren't projected on, so their neighbours' counts and shares take in part of that weight.", "The empty d shell of Sr is projected on for the shares, and not for the counts.", "The d shell of Sr is wide enough to take in part of the neighbours' states, so its weight at the Fermi level can be too high.", "These states are calculated without spin–orbit coupling, which would split Sn 5p."], "values": {"filled_shells": {"Pd 4d": {"electrons_per_atom": 9.4, "centre_eV": -3.15, "lower_mark_eV": -4.3, "upper_mark_eV": -1.8}, "Sn 5s": {"electrons_per_atom": 1.5, "centre_eV": -7.38, "lower_mark_eV": -9.2, "upper_mark_eV": -2.3}, "Sn 5p": {"electrons_per_atom": 3.2, "centre_eV": -2.44, "lower_mark_eV": -5.1, "upper_mark_eV": -0.4}}, "states_at_the_fermi_level_per_eV_per_atom": 0.46, "mean_states_per_eV_per_atom_in_ranges_from_the_fermi_level": {"−1.5 to 0 eV": 0.56, "−0.3 to 0 eV": 0.49, "0 to 0.3 eV": 0.43, "0 to 1.5 eV": 0.36}, "shares_at_the_fermi_level_percent": {"Sn 5p": 51, "Sr 4d": 18, "Pd 4d": 18, "Sn 5s": 5, "the rest": 8}, "states_at_the_fermi_level_per_eV_per_atom_of_its_element": {"Sr 4d": 0.43, "Pd 4d": 0.27, "Sn 5s": 0.057, "Sn 5p": 0.6}}, "structure": {"cell": {"a": 4.588, "c": 11.416}, "sites": [["Sr", "2g", 0, 0.5, 0.2527], ["Mg", "1a", 0, 0, 0], ["Pd", "1b", 0.5, 0.5, 0], ["Pd", "2g", 0, 0.5, 0.6254], ["Sn", "1c", 0.5, 0.5, 0.5], ["Sn", "1d", 0, 0, 0.5], ["Sn", "2g", 0, 0.5, 0.8595]], "relaxed_in": "r²SCAN", "starting_structure": "a calculated one from the Alexandria database"}, "ground_state": {"method": "r²SCAN", "program": "our DFT code", "energy_above_hull_meV_per_atom": 47, "magnetic_order": "none"}, "notes_on_the_results": {"notes": ["Within 1.5 eV of the Fermi level the density of states, per eV and atom and averaged over about 0.1 eV, is highest (0.61) at −0.45 eV. Within 1.5 eV of the Fermi level it is lowest (0.29) at +1.30 eV."]}, "run_times": {"this_property": ["Our DFT code, r²SCAN single point with density of states, 2 runs (10 atoms, 192 k-points, 1,176-point k-mesh for the density of states): 22 to 31 s each on 16 vCPUs (AMD EPYC).", "Of these, the runs added for the analysis of the shells (methods run: r²SCAN) used 5.9 vCPU-minutes.", "Of these, the runs added for the analysis of the Fermi level (methods run: r²SCAN) used 8.3 vCPU-minutes.", "A calculation may also rest on runs that weren't added for it."]}}